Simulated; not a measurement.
{"material": "amorphous SiO₂/largely crystalline HfO₂ with an oxide layer of 50% Gd and 50% Sm", "family": "dipole layers between amorphous silica and largely crystalline hafnia", "design": {"dopant": "Sm", "codopant": "Gd", "share": 50}, "added_cations_1e14_per_cm2": {"Gd": 3.63, "Sm": 3.63}, "method": "Learned potentials made this structure. NEP89 quenched the two films, and PET-MAD relaxed them, and then, with every mass set to 25 u, melted the middle of the stack at 5000 K, held it at 3200 K for 4.5 ps, cooled it to 1400 K in 9 ps and then to 100 K, and relaxed it. r²SCAN in VASP at 420 eV (PAW, Γ point, dipole correction) then relaxed it for up to 12 steps, towards 0.12 eV/Å. Atoms tagged 0 stayed where the potentials put them, and those tagged 2 moved as one body. A threshold shift is the vacuum step of a blank, which is the same stack with a layer of HfO₂, less this stack's. The learned potential is poor for open 4f shells, so it melted Y in place of Gd, and only the DFT relaxation tells the two apart. There Gd is trivalent, with its 4f electrons held in the core, so their levels are left out of the gap. The learned potential is poor for open 4f shells, so it melted Y in place of Sm, and only the DFT relaxation tells the two apart. There Sm is trivalent, with its 4f electrons held in the core, so their levels are left out of the gap. Our DFT code has no PAW file of Eu, Gd or Yb with 4f in the core, so VASP calculated these cells. The undoped ones are our DFT code's.", "check_against_measurements": "This method missed its check: for six elements, differences between mean shifts were 0.32 V off, where 0.25 was allowed and predicting no change gives 0.44. That supports a large change's direction, and not its size. The other quantities are unchecked. Measured with Gd alone, in other stacks: about −0.35 V from a cap of unknown dose, though +0.11 V without the gate's silicon overlayer (Caraveo-Frescas et al., Applied Physics Letters, 2012). No measured shift was compared for Sm.", "limits": "There is no silicon channel, gate metal or fixed charge, and the layer was put at the interface by hand. The potentials have no explicit long-range electrostatics. PET-MAD's energies favour large dipoles more than r²SCAN's do, so it probably exaggerates differences between layers. The slab's free faces can set its gap. The melt's height is fixed by an assumed volume for each oxide, which the added thickness mostly repeats.", "note": "This is one small glass. Its step scatters from glass to glass by 0.6 to 1.2 V, depending on the layer, so only the mean of many is a prediction. A state's shares are of its weight inside VASP's PAW spheres, and another division would give other shares.", "caution": "Some of these results are doubtful; see the notes after them.", "zero_of_the_shifts": "The blank only adds HfO₂ to HfO₂, which should shift nothing, yet its vacuum step lies 0.26 ± 0.05 V from that of the stack with no layer, for an unknown cause. So the zero of these shifts is unsure by about that much, and those from the blank were mostly more negative than the measured ones.", "threshold_shift_of_all_cells_V": {"mean": -0.564, "standard_error": 0.083, "cells": 127, "mean_from_the_stack_with_no_layer": -0.296}, "r2SCAN": {"vacuum_step_hafnia_less_silica_eV": -1.093, "slab_gap_eV": 3.677, "highest_filled_state_shares": {"Si": 0.0, "O": 0.91, "Hf": 0.08, "Gd": 0.0, "Sm": 0.01}, "lowest_empty_state_shares": {"Si": 0.0, "O": 0.16, "Hf": 0.83, "Gd": 0.0, "Sm": 0.01}, "threshold_shift_V": -0.28, "largest_force_left_eV_per_angstrom": 0.18, "dopants": {"Gd": {"effective_coordination_number": 5.5, "oxygen_bond_angstrom": 2.317, "share_of_its_oxygens_on_Si": 0.53, "share_of_its_oxygens_on_Hf": 0.47}, "Sm": {"effective_coordination_number": 5.14, "oxygen_bond_angstrom": 2.332, "share_of_its_oxygens_on_Si": 0.33, "share_of_its_oxygens_on_Hf": 0.67}}, "Si_O_Si_bridges": 43, "oxygens_on_one_Si": 11, "O_O_bonds": 0}, "structure_from_the_learned_potentials": {"cell_angstrom": [10.5, 10.5, 29.0], "elements": "Si Si Si O Si O Si O O O O Si Si Si Si O O Si O Si Si O O Si O Si O O Si O O Si O Si O Si Si O Si Si Si O O O O O O O O Si O O O O Si O O O O O O O O O O O O O O O O O O Hf Hf O O O O O O O O O Hf O O O O O O O O Hf O O O Hf O Hf O O Hf O Hf Hf Hf O O O Hf O O Hf Hf O O Hf O O Hf Hf O O O Hf Hf O O Hf Hf O Hf O O O O Hf Hf O O Hf O O O O O Gd O Gd O O Sm O Sm O Gd O Sm Gd O O O Sm", "tags": "10111100011101110101110110100110100001000111000001010100100100000101011121111211211122212221211122121122112222222211222211212111121121211212122111111111111111111111", "positions_angstrom": [[2.638, 6.16, 11.301], [4.583, 10.281, 6.03], [5.417, 6.042, 10.849], [2.478, 9.372, 11.302], [9.693, 8.469, 13.683], [8.355, 3.704, 10.013], [7.96, 3.932, 8.415], [3.571, 0.845, 5.272], [2.392, 4.998, 7.534], [1.172, 3.087, 13.181], [5.847, 6.957, 9.581], [8.351, 6.474, 11.827], [2.43, 1.911, 5.789], [0.356, 3.653, 17.246], [4.731, 3.112, 10.387], [3.164, 0.688, 9.789], [4.439, 0.126, 7.633], [1.627, 3.111, 11.565], [9.932, 1.533, 7.288], [9.402, 2.496, 10.542], [1.096, 8.628, 11.421], [1.871, 4.808, 11.655], [4.771, 2.489, 8.81], [2.876, 0.437, 11.366], [5.012, 4.674, 10.112], [3.667, 1.329, 8.434], [2.953, 6.492, 9.733], [2.744, 3.464, 5.36], [8.448, 7.494, 6.587], [8.504, 7.793, 12.765], [1.021, 2.431, 16.466], [3.612, 7.319, 6.317], [3.973, 0.667, 12.482], [7.721, 10.218, 5.848], [0.664, 5.128, 5.668], [2.115, 6.365, 8.365], [6.062, 6.389, 8.055], [8.99, 2.12, 12.054], [2.249, 4.91, 5.909], [8.604, 1.15, 8.142], [9.87, 1.815, 5.684], [3.253, 2.93, 11.113], [0.224, 8.575, 10.059], [8.852, 6.758, 10.309], [9.361, 3.34, 5.347], [0.924, 1.578, 5.219], [7.606, 2.42, 7.957], [9.434, 7.773, 7.864], [8.337, 8.736, 5.546], [9.994, 7.34, 9.297], [4.711, 6.505, 7.195], [5.735, 2.771, 11.63], [7.852, 10.403, 7.461], [0.159, 9.269, 12.59], [9.651, 4.77, 6.09], [9.295, 4.494, 7.663], [0.605, 6.239, 8.942], [6.132, 10.405, 5.503], [3.072, 6.178, 5.261], [6.781, 5.9, 11.788], [4.128, 8.732, 5.731], [7.008, 7.414, 7.28], [8.808, 6.131, 5.756], [6.715, 4.896, 8.045], [2.352, 7.602, 7.326], [1.522, 7.159, 11.942], [8.712, 0.802, 5.105], [1.488, 1.268, 11.699], [2.51, 1.845, 7.416], [9.104, 1.136, 9.674], [4.18, 6.394, 11.858], [0.388, 3.128, 10.461], [8.684, 1.76, 23.822], [1.4, 7.201, 20.045], [7.423, 0.047, 19.998], [6.519, 6.877, 18.682], [4.527, 2.009, 20.174], [8.653, 3.511, 21.867], [9.08, 5.236, 12.564], [7.544, 2.19, 19.887], [0.999, 8.746, 23.895], [8.936, 7.395, 17.687], [3.583, 10.05, 17.548], [1.994, 7.104, 18.16], [4.808, 5.248, 22.352], [8.687, 8.752, 23.831], [8.651, 10.499, 21.875], [10.164, 8.396, 20.152], [5.928, 3.501, 22.055], [3.438, 1.752, 23.834], [8.656, 7.01, 21.866], [6.156, 3.379, 17.466], [0.683, 7.004, 22.066], [6.053, 3.457, 19.473], [7.544, 1.205, 16.292], [9.994, 5.532, 20.22], [3.439, 8.743, 23.822], [7.397, 7.001, 23.448], [2.121, 1.243, 19.11], [10.064, 5.256, 22.353], [6.179, 3.271, 14.598], [4.561, 8.654, 20.216], [7.392, 3.506, 23.448], [3.404, 6.982, 21.874], [8.318, 6.971, 19.716], [0.473, 10.443, 19.38], [10.064, 8.751, 22.365], [3.398, 0.005, 21.877], [3.399, 3.492, 21.868], [3.437, 5.239, 23.828], [10.064, 1.754, 22.36], [0.997, 1.754, 23.89], [0.994, 5.254, 23.886], [7.395, 0.003, 23.456], [2.191, 0.77, 16.542], [0.813, 3.694, 18.81], [0.676, 3.504, 22.069], [2.148, 10.499, 23.465], [6.248, 8.749, 23.879], [0.677, 0.001, 22.082], [9.256, 3.526, 19.717], [4.556, 4.224, 16.321], [6.243, 5.252, 23.877], [10.175, 1.722, 20.299], [8.684, 5.26, 23.818], [2.702, 3.51, 19.738], [3.782, 10.413, 19.552], [2.025, 9.186, 19.928], [6.825, 8.86, 16.281], [2.147, 6.996, 23.458], [6.907, 6.904, 16.771], [3.571, 3.904, 18.029], [4.807, 1.753, 22.357], [4.89, 4.965, 20.211], [6.245, 1.759, 23.881], [7.635, 4.791, 19.623], [7.672, 5.321, 15.889], [4.815, 8.747, 22.355], [7.742, 3.255, 16.037], [5.923, 0.002, 22.071], [5.818, 0.166, 18.811], [2.148, 3.5, 23.456], [5.929, 6.998, 22.057], [0.584, 9.946, 17.381], [4.025, 1.592, 15.797], [10.413, 7.298, 14.563], [3.462, 4.185, 14.755], [0.15, 4.798, 14.074], [0.462, 5.028, 16.354], [0.108, 1.095, 13.536], [9.236, 3.377, 17.583], [1.597, 0.269, 14.807], [8.764, 9.983, 16.673], [9.12, 3.213, 14.529], [4.216, 2.447, 13.666], [4.951, 6.159, 16.737], [5.548, 0.207, 16.673], [7.453, 8.637, 20.291], [0.421, 7.241, 16.764], [7.501, 3.581, 12.76], [2.322, 5.41, 20.147], [9.274, 9.763, 14.542], [8.941, 10.461, 18.785], [4.355, 6.723, 19.019]]}, "structure_after_r2SCAN": {"cell_angstrom": [10.5, 10.5, 29.0], "elements": "Si Si Si O Si O Si O O O O Si Si Si Si O O Si O Si Si O O Si O Si O O Si O O Si O Si O Si Si O Si Si Si O O O O O O O O Si O O O O Si O O O O O O O O O O O O O O O O O O Hf Hf O O O O O O O O O Hf O O O O O O O O Hf O O O Hf O Hf O O Hf O Hf Hf Hf O O O Hf O O Hf Hf O O Hf O O Hf Hf O O O Hf Hf O O Hf Hf O Hf O O O O Hf Hf O O Hf O O O O O Gd O Gd O O Sm O Sm O Gd O Sm Gd O O O Sm", "tags": "10111100011101110101110110100110100001000111000001010100100100000101011121111211211122212221211122121122112222222211222211212111121121211212122111111111111111111111", "positions_angstrom": [[2.634, 6.165, 11.289], [4.583, 10.281, 6.03], [5.407, 6.051, 10.827], [2.487, 9.388, 11.367], [9.654, 8.385, 13.569], [8.271, 3.718, 10.021], [7.96, 3.932, 8.415], [3.571, 0.845, 5.272], [2.392, 4.998, 7.534], [1.218, 3.006, 13.067], [5.833, 6.978, 9.57], [8.363, 6.443, 11.764], [2.43, 1.911, 5.789], [-0.089, 4.088, 17.217], [4.687, 3.137, 10.35], [3.223, 0.619, 9.779], [4.439, 0.126, 7.633], [1.557, 3.117, 11.426], [9.932, 1.533, 7.288], [9.316, 2.526, 10.551], [1.107, 8.635, 11.398], [1.882, 4.797, 11.62], [4.771, 2.489, 8.81], [2.828, 0.471, 11.341], [4.971, 4.699, 10.075], [3.667, 1.329, 8.434], [2.955, 6.517, 9.726], [2.744, 3.464, 5.36], [8.448, 7.494, 6.587], [8.44, 7.809, 12.648], [0.614, 2.942, 16.335], [3.612, 7.319, 6.317], [3.757, 0.839, 12.572], [7.721, 10.218, 5.848], [0.664, 5.128, 5.668], [2.115, 6.365, 8.365], [6.062, 6.389, 8.055], [8.934, 2.175, 12.075], [2.249, 4.91, 5.909], [8.604, 1.15, 8.142], [9.87, 1.815, 5.684], [3.142, 2.93, 10.91], [0.252, 8.571, 10.028], [8.837, 6.747, 10.244], [9.361, 3.34, 5.347], [0.924, 1.578, 5.219], [7.606, 2.42, 7.957], [9.434, 7.773, 7.864], [8.337, 8.736, 5.546], [10.001, 7.334, 9.282], [4.711, 6.505, 7.195], [5.602, 2.814, 11.644], [7.852, 10.403, 7.461], [0.107, 9.282, 12.531], [9.651, 4.77, 6.09], [9.295, 4.494, 7.663], [0.608, 6.227, 8.936], [6.132, 10.405, 5.503], [3.072, 6.178, 5.261], [6.78, 5.892, 11.741], [4.128, 8.732, 5.731], [7.008, 7.414, 7.28], [8.808, 6.131, 5.756], [6.715, 4.896, 8.045], [2.352, 7.602, 7.326], [1.517, 7.164, 11.905], [8.712, 0.802, 5.105], [1.373, 1.247, 11.479], [2.51, 1.845, 7.416], [9.064, 1.152, 9.688], [4.175, 6.381, 11.855], [0.282, 3.196, 10.399], [8.237, 2.33, 23.702], [0.865, 7.752, 19.899], [6.978, 0.601, 19.915], [6.064, 7.412, 18.564], [4.086, 2.557, 20.085], [8.207, 4.081, 21.748], [9.126, 5.238, 12.484], [7.093, 2.732, 19.815], [0.553, 9.316, 23.775], [8.454, 7.953, 17.6], [3.157, 10.543, 17.503], [1.479, 7.662, 18.029], [4.362, 5.819, 22.232], [8.241, 9.323, 23.711], [8.204, 11.07, 21.756], [9.681, 8.985, 20.064], [5.482, 4.072, 21.935], [2.992, 2.323, 23.714], [8.21, 7.581, 21.746], [5.705, 3.86, 17.391], [0.237, 7.575, 21.946], [5.616, 3.995, 19.381], [7.106, 1.678, 16.134], [9.54, 6.112, 20.097], [2.993, 9.314, 23.702], [6.951, 7.572, 23.328], [1.693, 1.761, 18.981], [9.617, 5.827, 22.233], [5.755, 3.774, 14.563], [4.143, 9.255, 20.139], [6.946, 4.076, 23.328], [2.958, 7.552, 21.754], [7.831, 7.551, 19.594], [0.016, 10.993, 19.339], [9.617, 9.322, 22.245], [2.952, 0.576, 21.757], [2.953, 4.063, 21.748], [2.991, 5.81, 23.708], [9.618, 2.324, 22.24], [0.551, 2.325, 23.77], [0.548, 5.825, 23.766], [6.949, 0.574, 23.336], [1.781, 1.276, 16.622], [0.376, 4.171, 18.772], [0.23, 4.074, 21.949], [1.702, 11.07, 23.345], [5.802, 9.32, 23.76], [0.231, 0.572, 21.962], [8.795, 4.077, 19.639], [4.053, 4.599, 16.223], [5.796, 5.823, 23.757], [9.722, 2.276, 20.206], [8.238, 5.831, 23.699], [2.273, 4.105, 19.67], [3.353, 10.967, 19.488], [1.569, 9.707, 19.839], [6.351, 9.297, 16.146], [1.701, 7.566, 23.339], [6.44, 7.354, 16.651], [3.099, 4.438, 17.94], [4.361, 2.324, 22.238], [4.396, 5.472, 20.099], [5.799, 2.329, 23.761], [7.179, 5.323, 19.501], [7.338, 5.806, 15.862], [4.369, 9.318, 22.235], [7.316, 3.764, 15.992], [5.477, 0.573, 21.951], [5.386, 0.726, 18.718], [1.701, 4.07, 23.337], [5.483, 7.569, 21.937], [0.176, 10.596, 17.364], [3.602, 2.259, 15.855], [10.483, 7.19, 14.263], [2.781, 4.674, 14.732], [0.317, 4.832, 14.149], [0.043, 5.45, 16.355], [0.076, 1.03, 13.366], [8.799, 3.803, 17.542], [1.439, 0.567, 14.885], [8.358, 10.422, 16.577], [8.757, 3.555, 14.585], [3.794, 2.828, 13.591], [4.556, 6.524, 16.597], [5.123, 0.69, 16.564], [6.968, 9.193, 20.197], [-0.054, 7.698, 16.521], [7.403, 3.698, 12.77], [1.854, 5.994, 20.023], [9.292, 9.509, 14.665], [8.497, 10.997, 18.717], [3.834, 7.282, 18.872]]}, "notes_on_the_results": {"known_limit": "Where our DFT code holds a lanthanide's 4f shell in the core, it uses pslibrary's PAW files with an added f projector. That projector was set by agreement with VASP, so a repeat in VASP isn't wholly independent. "}, "run_times": ["melt and quench of 2 cells with the learned potential PET-MAD, 64 runs (164 atoms): 3,923 to 6,856 s each on 4 vCPUs (AMD EPYC).", "r²SCAN relaxation in VASP, 127 runs (164 atoms): 1,276 to 7,498 s each on 16 vCPUs (AMD EPYC, Intel Xeon).", "HSE06 single point in VASP, 4 runs (164 atoms): 1,474 to 2,266 s each on 16 vCPUs (AMD EPYC)."]}